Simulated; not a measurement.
{"formula": "RbScAu2Sb2", "space_group": "P-3m1", "property": "band gap", "method": {"name": "HSE06, without phonons or spin–orbit coupling, but for the values that name the coupling", "program": "dft", "known_error": "In our tests HSE06 closed several narrow gaps, of up to 0.3 eV, and an optical one of 0.75 eV. A zero can also be false where the real crystal has a lower symmetry."}, "values": {"band_gap_eV": 0.0, "band_gap_with_spin_orbit_eV": 0.0}, "structure": {"cell": {"a": 4.554, "c": 9.119}, "sites": [["Rb", "1a", 0, 0, 0], ["Sc", "1b", 0, 0, 0.5], ["Au", "2d", "1/3", "2/3", 0.3511], ["Sb", "2d", "1/3", "2/3", 0.7189]], "relaxed_in": "r²SCAN+rVV10", "starting_structure": "a calculated one from the Alexandria database"}, "ground_state": {"method": "r²SCAN+rVV10", "program": "dft", "energy_above_hull_meV_per_atom": 0, "band_gap_eV": 0.0, "band_gap_with_spin_orbit_eV": 0.0, "magnetic_order": "none"}, "notes_on_the_results": {"notes": ["When HSE06 is made self-consistent with spin–orbit coupling, there is still no gap."]}, "run_times": {"this_property": ["HSE06 single point with band energies (6 atoms, 108 k-points, bands at 3 k-points): 27 s on 16 vCPUs (Intel Xeon).", "r²SCAN+SOC single point with band energies (6 atoms, 243 k-points, with a search for the band edges over many further k-points): 15 s on 16 vCPUs (Intel Xeon).", "HSE06+SOC single point with band energies (6 atoms, 108 k-points, bands at 1 k-point): 4.4 min on 16 vCPUs (Intel Xeon).", "r²SCAN single point, 2 runs (6 atoms): 8 s (75 k-points) and 19 s (576 k-points) on 4 vCPUs (Intel Xeon).", "r²SCAN single point with band energies (6 atoms, 375 k-points, bands at 208 k-points): 15 s on 16 vCPUs (Intel Xeon).", "Together these used 87 vCPU-minutes."]}}